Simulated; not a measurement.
{"formula": "Si2BP", "space_group": "I-42d", "property": "band gap under pressure", "method": {"name": "r²SCAN, from cells of slightly less and more volume with the shape and atoms relaxed, at 0 K", "program": "dft", "known_error": "In our tests of r²SCAN on nine mostly stiff crystals without moments, the gap's dE/d ln V was on average 1.0 eV from the measured one and its dE/dP 7 meV per GPa, though a soft crystal's error per GPa can be many times that."}, "structure": {"cell": {"a": 4.966, "c": 9.861}, "sites": [["Si", "8d", 0.2011, 0.25, 0.125], ["B", "4a", 0, 0, 0], ["P", "4b", 0, 0, 0.5]], "relaxed_in": "r²SCAN", "starting_structure": "a calculated one from the Alexandria database"}, "values": {"gap_slope_with_pressure_meV_per_GPa": -15.2, "gap_slope_with_log_volume_eV": 1.91, "least_direct_gap_slope_with_log_volume_eV": 1.91, "hydrostatic_bulk_modulus_GPa": 126}, "ground_state": {"method": "r²SCAN", "program": "dft", "energy_above_hull_meV_per_atom": 38, "band_gap_eV": 0.55, "magnetic_order": "none"}, "notes_on_the_results": {"notes": ["With 2% less and more volume (steps of 0.02 in ln V), and the shape and atoms relaxed, the pressure changes by +2.61 and −2.41 GPa, which is a bulk modulus of 126 GPa. Each 1% of volume changes a by 0.33% and c by 0.33%.", "The r²SCAN gap changes by −38 meV when squeezed and by +38 meV when stretched, so dE/d ln V is 1.91 eV and dE/dP is −15.2 meV per GPa.", "The gap stays direct, so the least direct gap has nearly the same slope.", "The remaining notes are on the crystal's structure and ground state.", "At its size, the gap in r²SCAN is typically 20 to 40% too narrow, by our tests, and can be under half the real one."]}, "run_times": {"this_property": ["r²SCAN relaxation in a fixed cell, 5 runs (8 atoms, 400 k-points): from 10 s (1 step) to 13 s (2 steps) on 4 vCPUs (AMD EPYC), summing to 54 s.", "r²SCAN single point with band energies, 3 runs (8 atoms, 200 k-points): from 4 s to 9 s (both of those: bands at 40 k-points) on 4 vCPUs (AMD EPYC), summing to 20 s.", "Together these used 4.9 vCPU-minutes."]}}